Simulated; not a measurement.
{"formula": "Bi6GeTe10", "space_group": "R-3m", "property": "band gap", "method": {"name": "HSE06, without phonons or spin–orbit coupling, but for the values that name the coupling", "program": "dft", "known_error": "In our tests on 56 compounds of Tl, Pb or Bi, HSE06 without spin–orbit coupling missed the measured gap by 0.5 eV on average, and was usually too wide."}, "notes": ["The change that spin–orbit coupling makes to the gap is from HSE06 made self-consistent with it.", "In our tests on 16 gaps under 4 eV, HSE06 with the coupling was 0.2 eV narrower than measured on average, and it can be 1 eV narrower in an ionic crystal.", "Coordinates of k are in the reciprocal axes of the conventional cell."], "caution": "Some of these results are doubtful; see the notes after them.", "structure": {"cell": {"a": 4.37, "c": 104.72}, "sites": [["Bi", "6c", 0, 0, 0.2365], ["Bi", "6c", 0, 0, 0.2979], ["Bi", "6c", 0, 0, 0.4693], ["Ge", "3a", 0, 0, 0], ["Te", "6c", 0, 0, 0.0519], ["Te", "6c", 0, 0, 0.1164], ["Te", "6c", 0, 0, 0.1809], ["Te", "6c", 0, 0, 0.349], ["Te", "6c", 0, 0, 0.4137]], "relaxed_in": "r²SCAN+rVV10", "starting_structure": "a guess, made by putting other elements into another crystal's structure, and relaxing or resizing it with learned potentials"}, "values": {"band_gap_eV": 0.92, "gap_type": "direct", "valence_top_at": "zone-boundary point k = (0, 0, 1.5)", "conduction_bottom_at": "zone-boundary point k = (0, 0, 1.5)", "least_direct_gap_eV": 0.92, "band_gap_with_spin_orbit_eV": 0.0}, "ground_state": {"method": "r²SCAN+rVV10", "program": "dft", "energy_above_hull_meV_per_atom": 7, "band_gap_eV": 0.76, "band_gap_with_spin_orbit_eV": 0.0, "magnetic_order": "none"}, "notes_on_the_results": {"notes": ["With the coupling, any gap is under 0.05 eV."]}, "run_times": {"this_property": ["HSE06 single point with band energies (17 atoms, 49 k-points, bands at 5 k-points): 50 s on 32 vCPUs (AMD EPYC).", "HSE06 single point with band energies (17 atoms, 16 k-points, bands at 4 k-points): 41 s on 16 vCPUs (AMD EPYC).", "HSE06+SOC single point with band energies (17 atoms, 16 k-points, bands at 1 k-point): 19 min on 8 vCPUs (AMD EPYC).", "Together these used 3.1 vCPU-hours."]}}